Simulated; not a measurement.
{"formula": "Cs3Mn2I8", "space_group": "R-3m", "property": "plasma frequency and Fermi velocity", "method": {"name": "r²SCAN+U+rVV10 (U = 1.7 eV on Mn)", "program": "The DFT code and BoltzTraP2 26.3.1", "known_error": "In our tests on 28 metals, its plasma frequencies missed the measured ones by 13% in the median and were mostly too high, most of all in the magnets Fe and FeSn, at 1.7 and 2.6 times the measured."}, "notes": ["BoltzTraP2 interpolated the bands from 133 irreducible k-points. The sums over the Fermi surface are at 300 K, without spin–orbit coupling. The plasma frequency is Drude's, unscreened. All electrons are taken to have one mean free path λ, which isn't calculated. Correlations that make electrons heavier are left out.", "These figures depend on the U, and this method can leave a real Mott insulator metallic.", "These are the figures of the magnetic order that is given, and can change much with that order.", "The remaining notes are on the crystal's structure and ground state.", "r²SCAN+U+rVV10 can choose the wrong magnetic order, or give one to a crystal that really has none."], "caution": "Some of these results are doubtful; see the notes after them.", "structure": {"cell": {"a": 8.031, "c": 32.148}, "sites": [["Cs", "3a", 0, 0, 0], ["Cs", "6c", 0, 0, 0.2061], ["Mn", "6c", 0, 0, 0.4031], ["I", "6c", 0, 0, 0.3206], ["I", "18h", 0.1592, 0.8408, 0.1046]], "relaxed_in": "r²SCAN+U+rVV10 (U = 1.7 eV on Mn)", "starting_structure": "a calculated one from the Alexandria database"}, "values": {"plasma_frequency_eV": 1.11, "rms_fermi_velocity_1e5_m_per_s": 1.88, "resistivity_times_mean_free_path_1e-16_ohm_m2": 84.8, "lowest_plasma_frequency_eV": 0.17, "highest_plasma_frequency_eV": 1.36, "resistivity_times_mean_free_path_along_best_axis_1e-16_ohm_m2": 57.3, "resistivity_times_mean_free_path_along_worst_axis_1e-16_ohm_m2": null, "spin_polarisation_of_current_percent": 100}, "ground_state": {"method": "r²SCAN+U+rVV10", "program": "dft", "energy_above_hull_meV_per_atom": 76, "magnetic_order": "ferromagnetic", "kind_of_order_is_decided_in_this_method": false}, "notes_on_the_results": {"notes": ["The plasma frequency is 1.36 eV in the ab plane and 0.17 along c, with a root mean square of 1.11.", "The resistivity times λ is 57.3 × 10⁻¹⁶ Ω m² in the ab plane and 2000 along c, with a harmonic mean of 84.8. A product of over 999 isn't given as a value, since it is only rough, and the k-mesh's noise can make it far too low.", "The mean plasma frequency is 1.11 eV for the majority spin and 0.00 eV for the minority spin, which add in squares. In these sums the two spins have 0.62 and 0.00 states per eV and atom. With one relaxation time, the current's spin polarisation is 100%, in favour of the majority spin.", "A plasma frequency under 0.2 eV may be mostly the k-mesh's noise.", "The remaining notes are on the crystal's structure and ground state.", "The magnetic order is undecided, since the lowest states are too close to rank with confidence.", "The Mn ions lie on a symmetry axis and, by a rough count from the net moment, may have their d level partly filled. Uniform strains that split it led to no clearly lower state, but no run started from a Jahn–Teller distortion that alternates from ion to ion. So r²SCAN+U+rVV10 could have missed a gap that needs such a distortion, or an order of the orbitals or charges.", "The crystal comes out as a metal with its U, which suits insulators: a U favours moments, and an order of charges or orbitals that would open a gap can be missed.", "Spin–orbit coupling takes the ground state's density of states at the Fermi level from 0.54 to 0.41 per eV per atom."]}, "run_times": {"this_property": ["r²SCAN+U+rVV10 single point with band energies, 5 runs (13 atoms, 196 k-points, spin-polarised): from 28 s (bands at 28 k-points) to 2.8 min (bands at 320 k-points) on 16 vCPUs, summing to 7.2 min.", "BoltzTraP2, band interpolation and Boltzmann transport, 3 runs (13 atoms, 7 bands): from 2 s (28 irreducible k-points) to 3 s (133 irreducible k-points) on 4 vCPUs (AMD EPYC), summing to 7 s.", "Together these used 1.9 vCPU-hours."]}}